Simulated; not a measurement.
{"series": "on several surfaces: Si₂H₆ binds at X–H and loses SiH₃ as SiH₄", "what_changes": "the surface", "about": "These values are gathered from the members' own records, and the series may have further members that aren't given here. A pair of members is compared in the methods that have both. The methods disagree on it if two put it in opposite orders, each by more than any stated margin, and it's otherwise too close to tell if one is within that margin. Signs are counted likewise. A percentage is null where the mean size is within the margin. Agreement between methods doesn't show that they're right.", "quantities": [{"quantity": "the barrier from the lowest earlier minimum on the surface to the saddle, in eV", "methods_and_checks": [{"for": ["Si(100)-(2×1), with one H on each dimer atom"], "about": "Plane-wave PAW DFT on slabs in VASP 6.6.1, with no zero-point terms. A learned potential proposed the structures, r²SCAN+rVV10 converged them, and any other method is a single point on those. This sort of step hasn't been checked against measurements. Where 17 of our saddles' energies from the gas were set against experiments, mostly for small molecules on silicon and metals, r²SCAN+rVV10 was off by 0.38 eV on average (70% of their mean size), and too low in 16. On the same structures the error was 0.30 eV (55%) in rev-vdW-DF2, 0.28 eV (51%) in RPBE. These checks, and any counts of repeated searches, are from calculations in our DFT code, another code. On our DFT code's structures for 81 cases, VASP's barriers and energies differed from that code's by a mean 0.016 eV in r²SCAN+rVV10 (1.4% of their mean size), by 0.009 eV or less in HSE06-D3(BJ) and RPBE (under 1%), and by 0.031 eV in rev-vdW-DF2 (3%). In the 38 quickest of 64 cases that were repeated whole, r²SCAN+rVV10's values differed by a median 0.013 eV (1%). But three of those searches ended with another path or site, and had values up to fourfold, or 1.5 eV, apart. RPBE has no dispersion term, so can put a state that dispersion binds, as it does a large adsorbed molecule, far too high. The methods' agreement is therefore also counted without it. A value “on a cluster” is a hybrid's on the slab, corrected to the named method on a cluster that is cut from it, and so isn't independent of that hybrid's."}, {"for": ["amorphous InGaZnO₄ with 6.9 OH per nm²", "hydroxylated monoclinic HfO₂(-111), with 2.3 terminal OH and 2.3 bridging OH per nm²"], "about": "Plane-wave PAW DFT on slabs in VASP 6.6.1, with no zero-point terms. A learned potential proposed the structures, r²SCAN+rVV10 converged them, and any other method is a single point on those. This sort of step missed our check against measurements. Against 4 measured apparent activation energies, of silanes with silica's OH and of water with Al–CH₃, with zero-point terms added, r²SCAN+rVV10 was off by 0.27 eV on average (31% of their mean size), and too low in 2. On the same structures the error was 0.26 eV (30%) in HSE06-D3(BJ), 0.28 eV (33%) in rev-vdW-DF2, 0.48 eV (56%) in RPBE. Of 5 differences over 0.3 eV between those cases, r²SCAN+rVV10 had the right sign in 3, and was off by 0.45 eV (55%) on average. One reference was measured in supercritical CO₂, and one is our slope through two measured rates. No barrier of a metal precursor, or on a nitride, was checked. As a rough test of energies, one molecule's ligand exchanges in r²SCAN+rVV10 released this share of a whole cycle's measured heat, which includes the film's condensation: 72% for Al₂O₃. These checks, and any counts of repeated searches, are from calculations in our DFT code, another code. On our DFT code's structures for 81 cases, VASP's barriers and energies differed from that code's by a mean 0.016 eV in r²SCAN+rVV10 (1.4% of their mean size), by 0.009 eV or less in HSE06-D3(BJ) and RPBE (under 1%), and by 0.031 eV in rev-vdW-DF2 (3%). In the 38 quickest of 64 cases that were repeated whole, r²SCAN+rVV10's values differed by a median 0.013 eV (1%). But three of those searches ended with another path or site, and had values up to fourfold, or 1.5 eV, apart. RPBE has no dispersion term, so can put a state that dispersion binds, as it does a large adsorbed molecule, far too high. The methods' agreement is therefore also counted without it."}], "members": [{"member": "Si(100)-(2×1), with one H on each dimer atom", "r²SCAN+rVV10": 2.19, "CCSD(T) on a cluster": 2.64, "HSE06-D3(BJ)": 2.25, "rev-vdW-DF2": 2.12, "RPBE": 2.0, "ωB97M-V on a cluster": 2.6}, {"member": "amorphous InGaZnO₄ with 6.9 OH per nm²", "note": "On a finer k-mesh, r²SCAN+rVV10 gives 1.02 eV. It lies at whichever site of one amorphous patch its own search chose, so a difference from another member can be that of their sites.", "r²SCAN+rVV10": 1.06, "HSE06-D3(BJ)": 1.03, "rev-vdW-DF2": 1.07, "RPBE": 1.4}, {"member": "hydroxylated monoclinic HfO₂(-111), with 2.3 terminal OH and 2.3 bridging OH per nm²", "r²SCAN+rVV10": 0.75, "HSE06-D3(BJ)": 0.73, "rev-vdW-DF2": 0.77, "RPBE": 0.9}], "agreement": {"margin": 0.03, "all methods but CCSD(T) on a cluster and RPBE and ωB97M-V on a cluster": {"on_each_member's_sign": {"agree": 3, "disagree": 0}, "on_each_pair's_order": {"agree": 3, "disagree": 0}}, "all methods": {"on_each_member's_sign": {"agree": 3, "disagree": 0}, "on_each_pair's_order": {"agree": 3, "disagree": 0}}, "HSE06-D3(BJ) against r²SCAN+rVV10": {"on_each_member's_sign": {"agree": 3, "disagree": 0}, "on_each_pair's_order": {"agree": 3, "disagree": 0}, "mean_difference": 0.00333, "mean_absolute_difference_as_percent_of_the_mean_size": 2.8, "mean_absolute_difference_in_changes_between_members_as_percent_of_their_mean_size": 6.3}, "rev-vdW-DF2 against r²SCAN+rVV10": {"on_each_member's_sign": {"agree": 3, "disagree": 0}, "on_each_pair's_order": {"agree": 3, "disagree": 0}, "mean_difference": -0.0133, "mean_absolute_difference_as_percent_of_the_mean_size": 2.5, "mean_absolute_difference_in_changes_between_members_as_percent_of_their_mean_size": 6.2}, "RPBE against r²SCAN+rVV10": {"on_each_member's_sign": {"agree": 3, "disagree": 0}, "on_each_pair's_order": {"agree": 3, "disagree": 0}, "mean_difference": 0.1, "mean_absolute_difference_as_percent_of_the_mean_size": 17.0, "mean_absolute_difference_in_changes_between_members_as_percent_of_their_mean_size": 36.8}}}, {"quantity": "the largest rise on the whole way from the reactants to the products, any desorption included, in eV", "methods_and_checks": [{"for": ["Si(100)-(2×1), with one H on each dimer atom"], "about": "Plane-wave PAW DFT on slabs in VASP 6.6.1, with no zero-point terms. A learned potential proposed the structures, r²SCAN+rVV10 converged them, and any other method is a single point on those. This sort of step hasn't been checked against measurements. Where 17 of our saddles' energies from the gas were set against experiments, mostly for small molecules on silicon and metals, r²SCAN+rVV10 was off by 0.38 eV on average (70% of their mean size), and too low in 16. On the same structures the error was 0.30 eV (55%) in rev-vdW-DF2, 0.28 eV (51%) in RPBE. These checks, and any counts of repeated searches, are from calculations in our DFT code, another code. On our DFT code's structures for 81 cases, VASP's barriers and energies differed from that code's by a mean 0.016 eV in r²SCAN+rVV10 (1.4% of their mean size), by 0.009 eV or less in HSE06-D3(BJ) and RPBE (under 1%), and by 0.031 eV in rev-vdW-DF2 (3%). In the 38 quickest of 64 cases that were repeated whole, r²SCAN+rVV10's values differed by a median 0.013 eV (1%). But three of those searches ended with another path or site, and had values up to fourfold, or 1.5 eV, apart. RPBE has no dispersion term, so can put a state that dispersion binds, as it does a large adsorbed molecule, far too high. The methods' agreement is therefore also counted without it. A value “on a cluster” is a hybrid's on the slab, corrected to the named method on a cluster that is cut from it, and so isn't independent of that hybrid's."}, {"for": ["amorphous InGaZnO₄ with 6.9 OH per nm²", "hydroxylated monoclinic HfO₂(-111), with 2.3 terminal OH and 2.3 bridging OH per nm²"], "about": "Plane-wave PAW DFT on slabs in VASP 6.6.1, with no zero-point terms. A learned potential proposed the structures, r²SCAN+rVV10 converged them, and any other method is a single point on those. This sort of step missed our check against measurements. Against 4 measured apparent activation energies, of silanes with silica's OH and of water with Al–CH₃, with zero-point terms added, r²SCAN+rVV10 was off by 0.27 eV on average (31% of their mean size), and too low in 2. On the same structures the error was 0.26 eV (30%) in HSE06-D3(BJ), 0.28 eV (33%) in rev-vdW-DF2, 0.48 eV (56%) in RPBE. Of 5 differences over 0.3 eV between those cases, r²SCAN+rVV10 had the right sign in 3, and was off by 0.45 eV (55%) on average. One reference was measured in supercritical CO₂, and one is our slope through two measured rates. No barrier of a metal precursor, or on a nitride, was checked. As a rough test of energies, one molecule's ligand exchanges in r²SCAN+rVV10 released this share of a whole cycle's measured heat, which includes the film's condensation: 72% for Al₂O₃. These checks, and any counts of repeated searches, are from calculations in our DFT code, another code. On our DFT code's structures for 81 cases, VASP's barriers and energies differed from that code's by a mean 0.016 eV in r²SCAN+rVV10 (1.4% of their mean size), by 0.009 eV or less in HSE06-D3(BJ) and RPBE (under 1%), and by 0.031 eV in rev-vdW-DF2 (3%). In the 38 quickest of 64 cases that were repeated whole, r²SCAN+rVV10's values differed by a median 0.013 eV (1%). But three of those searches ended with another path or site, and had values up to fourfold, or 1.5 eV, apart. RPBE has no dispersion term, so can put a state that dispersion binds, as it does a large adsorbed molecule, far too high. The methods' agreement is therefore also counted without it."}], "members": [{"member": "Si(100)-(2×1), with one H on each dimer atom", "r²SCAN+rVV10": 2.19, "CCSD(T) on a cluster": 2.64, "HSE06-D3(BJ)": 2.25, "rev-vdW-DF2": 2.12, "RPBE": 2.39, "ωB97M-V on a cluster": 2.6}, {"member": "amorphous InGaZnO₄ with 6.9 OH per nm²", "note": "On a finer k-mesh, r²SCAN+rVV10 gives 1.02 eV. It lies at whichever site of one amorphous patch its own search chose, so a difference from another member can be that of their sites.", "r²SCAN+rVV10": 1.06, "HSE06-D3(BJ)": 1.03, "rev-vdW-DF2": 1.07, "RPBE": 1.63}, {"member": "hydroxylated monoclinic HfO₂(-111), with 2.3 terminal OH and 2.3 bridging OH per nm²", "r²SCAN+rVV10": 0.75, "HSE06-D3(BJ)": 0.73, "rev-vdW-DF2": 0.77, "RPBE": 1.17}], "agreement": {"margin": 0.03, "all methods but CCSD(T) on a cluster and RPBE and ωB97M-V on a cluster": {"on_each_member's_sign": {"agree": 3, "disagree": 0}, "on_each_pair's_order": {"agree": 3, "disagree": 0}}, "all methods": {"on_each_member's_sign": {"agree": 3, "disagree": 0}, "on_each_pair's_order": {"agree": 3, "disagree": 0}}, "HSE06-D3(BJ) against r²SCAN+rVV10": {"on_each_member's_sign": {"agree": 3, "disagree": 0}, "on_each_pair's_order": {"agree": 3, "disagree": 0}, "mean_difference": 0.00333, "mean_absolute_difference_as_percent_of_the_mean_size": 2.8, "mean_absolute_difference_in_changes_between_members_as_percent_of_their_mean_size": 6.3}, "rev-vdW-DF2 against r²SCAN+rVV10": {"on_each_member's_sign": {"agree": 3, "disagree": 0}, "on_each_pair's_order": {"agree": 3, "disagree": 0}, "mean_difference": -0.0133, "mean_absolute_difference_as_percent_of_the_mean_size": 2.5, "mean_absolute_difference_in_changes_between_members_as_percent_of_their_mean_size": 6.2}, "RPBE against r²SCAN+rVV10": {"on_each_member's_sign": {"agree": 3, "disagree": 0}, "on_each_pair's_order": {"agree": 3, "disagree": 0}, "mean_difference": 0.397, "mean_absolute_difference_as_percent_of_the_mean_size": 29.8, "mean_absolute_difference_in_changes_between_members_as_percent_of_their_mean_size": 25.7}}}, {"quantity": "the saddle's energy from the gas, in eV", "methods_and_checks": [{"for": ["Si(100)-(2×1), with one H on each dimer atom"], "about": "Plane-wave PAW DFT on slabs in VASP 6.6.1, with no zero-point terms. A learned potential proposed the structures, r²SCAN+rVV10 converged them, and any other method is a single point on those. This sort of step hasn't been checked against measurements. Where 17 of our saddles' energies from the gas were set against experiments, mostly for small molecules on silicon and metals, r²SCAN+rVV10 was off by 0.38 eV on average (70% of their mean size), and too low in 16. On the same structures the error was 0.30 eV (55%) in rev-vdW-DF2, 0.28 eV (51%) in RPBE. These checks, and any counts of repeated searches, are from calculations in our DFT code, another code. On our DFT code's structures for 81 cases, VASP's barriers and energies differed from that code's by a mean 0.016 eV in r²SCAN+rVV10 (1.4% of their mean size), by 0.009 eV or less in HSE06-D3(BJ) and RPBE (under 1%), and by 0.031 eV in rev-vdW-DF2 (3%). In the 38 quickest of 64 cases that were repeated whole, r²SCAN+rVV10's values differed by a median 0.013 eV (1%). But three of those searches ended with another path or site, and had values up to fourfold, or 1.5 eV, apart. RPBE has no dispersion term, so can put a state that dispersion binds, as it does a large adsorbed molecule, far too high. The methods' agreement is therefore also counted without it. A value “on a cluster” is a hybrid's on the slab, corrected to the named method on a cluster that is cut from it, and so isn't independent of that hybrid's."}, {"for": ["amorphous InGaZnO₄ with 6.9 OH per nm²", "hydroxylated monoclinic HfO₂(-111), with 2.3 terminal OH and 2.3 bridging OH per nm²"], "about": "Plane-wave PAW DFT on slabs in VASP 6.6.1, with no zero-point terms. A learned potential proposed the structures, r²SCAN+rVV10 converged them, and any other method is a single point on those. This sort of step missed our check against measurements. Against 4 measured apparent activation energies, of silanes with silica's OH and of water with Al–CH₃, with zero-point terms added, r²SCAN+rVV10 was off by 0.27 eV on average (31% of their mean size), and too low in 2. On the same structures the error was 0.26 eV (30%) in HSE06-D3(BJ), 0.28 eV (33%) in rev-vdW-DF2, 0.48 eV (56%) in RPBE. Of 5 differences over 0.3 eV between those cases, r²SCAN+rVV10 had the right sign in 3, and was off by 0.45 eV (55%) on average. One reference was measured in supercritical CO₂, and one is our slope through two measured rates. No barrier of a metal precursor, or on a nitride, was checked. As a rough test of energies, one molecule's ligand exchanges in r²SCAN+rVV10 released this share of a whole cycle's measured heat, which includes the film's condensation: 72% for Al₂O₃. These checks, and any counts of repeated searches, are from calculations in our DFT code, another code. On our DFT code's structures for 81 cases, VASP's barriers and energies differed from that code's by a mean 0.016 eV in r²SCAN+rVV10 (1.4% of their mean size), by 0.009 eV or less in HSE06-D3(BJ) and RPBE (under 1%), and by 0.031 eV in rev-vdW-DF2 (3%). In the 38 quickest of 64 cases that were repeated whole, r²SCAN+rVV10's values differed by a median 0.013 eV (1%). But three of those searches ended with another path or site, and had values up to fourfold, or 1.5 eV, apart. RPBE has no dispersion term, so can put a state that dispersion binds, as it does a large adsorbed molecule, far too high. The methods' agreement is therefore also counted without it."}], "members": [{"member": "Si(100)-(2×1), with one H on each dimer atom", "r²SCAN+rVV10": 1.84, "CCSD(T) on a cluster": 2.15, "HSE06-D3(BJ)": 1.71, "rev-vdW-DF2": 1.72, "RPBE": 2.39, "ωB97M-V on a cluster": 2.09}, {"member": "amorphous InGaZnO₄ with 6.9 OH per nm²", "note": "On a finer k-mesh, r²SCAN+rVV10 gives 0.48 eV. It lies at whichever site of one amorphous patch its own search chose, so a difference from another member can be that of their sites.", "r²SCAN+rVV10": 0.51, "HSE06-D3(BJ)": 0.4, "rev-vdW-DF2": 0.59, "RPBE": 1.63}, {"member": "hydroxylated monoclinic HfO₂(-111), with 2.3 terminal OH and 2.3 bridging OH per nm²", "r²SCAN+rVV10": 0.01, "HSE06-D3(BJ)": -0.14, "rev-vdW-DF2": 0.13, "RPBE": 1.17}], "agreement": {"margin": 0.03, "all methods but CCSD(T) on a cluster and RPBE and ωB97M-V on a cluster": {"on_each_member's_sign": {"agree": 2, "disagree": 1}, "on_each_pair's_order": {"agree": 3, "disagree": 0}}, "all methods": {"on_each_member's_sign": {"agree": 2, "disagree": 1}, "on_each_pair's_order": {"agree": 3, "disagree": 0}}, "HSE06-D3(BJ) against r²SCAN+rVV10": {"on_each_member's_sign": {"agree": 2, "disagree": 0, "too_close_to_tell": 1}, "on_each_pair's_order": {"agree": 3, "disagree": 0}, "mean_difference": -0.13, "mean_absolute_difference_as_percent_of_the_mean_size": 16.5, "mean_absolute_difference_in_changes_between_members_as_percent_of_their_mean_size": 2.2}, "rev-vdW-DF2 against r²SCAN+rVV10": {"on_each_member's_sign": {"agree": 2, "disagree": 0, "too_close_to_tell": 1}, "on_each_pair's_order": {"agree": 3, "disagree": 0}, "mean_difference": 0.0267, "mean_absolute_difference_as_percent_of_the_mean_size": 13.6, "mean_absolute_difference_in_changes_between_members_as_percent_of_their_mean_size": 13.1}, "RPBE against r²SCAN+rVV10": {"on_each_member's_sign": {"agree": 2, "disagree": 0, "too_close_to_tell": 1}, "on_each_pair's_order": {"agree": 3, "disagree": 0}, "mean_difference": 0.943, "mean_absolute_difference_as_percent_of_the_mean_size": 119.9, "mean_absolute_difference_in_changes_between_members_as_percent_of_their_mean_size": 33.3}}}, {"quantity": "the adsorption energy, in eV", "methods_and_checks": [{"for": ["Si(100)-(2×1), with one H on each dimer atom"], "about": "Plane-wave PAW DFT on slabs in VASP 6.6.1, with no zero-point terms. A learned potential proposed the structures, r²SCAN+rVV10 converged them, and any other method is a single point on those. This sort of step hasn't been checked against measurements. Where 17 of our saddles' energies from the gas were set against experiments, mostly for small molecules on silicon and metals, r²SCAN+rVV10 was off by 0.38 eV on average (70% of their mean size), and too low in 16. On the same structures the error was 0.30 eV (55%) in rev-vdW-DF2, 0.28 eV (51%) in RPBE. These checks, and any counts of repeated searches, are from calculations in our DFT code, another code. On our DFT code's structures for 81 cases, VASP's barriers and energies differed from that code's by a mean 0.016 eV in r²SCAN+rVV10 (1.4% of their mean size), by 0.009 eV or less in HSE06-D3(BJ) and RPBE (under 1%), and by 0.031 eV in rev-vdW-DF2 (3%). In the 38 quickest of 64 cases that were repeated whole, r²SCAN+rVV10's values differed by a median 0.013 eV (1%). But three of those searches ended with another path or site, and had values up to fourfold, or 1.5 eV, apart. RPBE has no dispersion term, so can put a state that dispersion binds, as it does a large adsorbed molecule, far too high. The methods' agreement is therefore also counted without it. A value “on a cluster” is a hybrid's on the slab, corrected to the named method on a cluster that is cut from it, and so isn't independent of that hybrid's."}, {"for": ["amorphous InGaZnO₄ with 6.9 OH per nm²", "hydroxylated monoclinic HfO₂(-111), with 2.3 terminal OH and 2.3 bridging OH per nm²"], "about": "Plane-wave PAW DFT on slabs in VASP 6.6.1, with no zero-point terms. A learned potential proposed the structures, r²SCAN+rVV10 converged them, and any other method is a single point on those. This sort of step missed our check against measurements. Against 4 measured apparent activation energies, of silanes with silica's OH and of water with Al–CH₃, with zero-point terms added, r²SCAN+rVV10 was off by 0.27 eV on average (31% of their mean size), and too low in 2. On the same structures the error was 0.26 eV (30%) in HSE06-D3(BJ), 0.28 eV (33%) in rev-vdW-DF2, 0.48 eV (56%) in RPBE. Of 5 differences over 0.3 eV between those cases, r²SCAN+rVV10 had the right sign in 3, and was off by 0.45 eV (55%) on average. One reference was measured in supercritical CO₂, and one is our slope through two measured rates. No barrier of a metal precursor, or on a nitride, was checked. As a rough test of energies, one molecule's ligand exchanges in r²SCAN+rVV10 released this share of a whole cycle's measured heat, which includes the film's condensation: 72% for Al₂O₃. These checks, and any counts of repeated searches, are from calculations in our DFT code, another code. On our DFT code's structures for 81 cases, VASP's barriers and energies differed from that code's by a mean 0.016 eV in r²SCAN+rVV10 (1.4% of their mean size), by 0.009 eV or less in HSE06-D3(BJ) and RPBE (under 1%), and by 0.031 eV in rev-vdW-DF2 (3%). In the 38 quickest of 64 cases that were repeated whole, r²SCAN+rVV10's values differed by a median 0.013 eV (1%). But three of those searches ended with another path or site, and had values up to fourfold, or 1.5 eV, apart. RPBE has no dispersion term, so can put a state that dispersion binds, as it does a large adsorbed molecule, far too high. The methods' agreement is therefore also counted without it."}], "members": [{"member": "Si(100)-(2×1), with one H on each dimer atom", "r²SCAN+rVV10": -0.36, "CCSD(T) on a cluster": -0.49, "HSE06-D3(BJ)": -0.54, "rev-vdW-DF2": -0.4, "RPBE": 0.4, "ωB97M-V on a cluster": -0.51}, {"member": "amorphous InGaZnO₄ with 6.9 OH per nm²", "note": "It lies at whichever site of one amorphous patch its own search chose, so a difference from another member can be that of their sites.", "r²SCAN+rVV10": -0.55, "HSE06-D3(BJ)": -0.63, "rev-vdW-DF2": -0.48, "RPBE": 0.23}, {"member": "hydroxylated monoclinic HfO₂(-111), with 2.3 terminal OH and 2.3 bridging OH per nm²", "r²SCAN+rVV10": -0.74, "HSE06-D3(BJ)": -0.87, "rev-vdW-DF2": -0.65, "RPBE": 0.27}], "agreement": {"margin": 0.03, "all methods but CCSD(T) on a cluster and RPBE and ωB97M-V on a cluster": {"on_each_member's_sign": {"agree": 3, "disagree": 0}, "on_each_pair's_order": {"agree": 3, "disagree": 0}}, "all methods": {"on_each_member's_sign": {"agree": 0, "disagree": 3}, "on_each_pair's_order": {"agree": 2, "disagree": 1}}, "HSE06-D3(BJ) against r²SCAN+rVV10": {"on_each_member's_sign": {"agree": 3, "disagree": 0}, "on_each_pair's_order": {"agree": 3, "disagree": 0}, "mean_difference": -0.13, "mean_absolute_difference_as_percent_of_the_mean_size": 23.6, "mean_absolute_difference_in_changes_between_members_as_percent_of_their_mean_size": 26.3}, "rev-vdW-DF2 against r²SCAN+rVV10": {"on_each_member's_sign": {"agree": 3, "disagree": 0}, "on_each_pair's_order": {"agree": 3, "disagree": 0}, "mean_difference": 0.04, "mean_absolute_difference_as_percent_of_the_mean_size": 12.1, "mean_absolute_difference_in_changes_between_members_as_percent_of_their_mean_size": 34.2}, "RPBE against r²SCAN+rVV10": {"on_each_member's_sign": {"agree": 0, "disagree": 3}, "on_each_pair's_order": {"agree": 2, "disagree": 1}, "mean_difference": 0.85, "mean_absolute_difference_as_percent_of_the_mean_size": 154.5, "mean_absolute_difference_in_changes_between_members_as_percent_of_their_mean_size": 65.8}}}, {"quantity": "the reaction energy, in eV", "methods_and_checks": [{"for": ["Si(100)-(2×1), with one H on each dimer atom"], "about": "Plane-wave PAW DFT on slabs in VASP 6.6.1, with no zero-point terms. A learned potential proposed the structures, r²SCAN+rVV10 converged them, and any other method is a single point on those. This sort of step hasn't been checked against measurements. Where 17 of our saddles' energies from the gas were set against experiments, mostly for small molecules on silicon and metals, r²SCAN+rVV10 was off by 0.38 eV on average (70% of their mean size), and too low in 16. On the same structures the error was 0.30 eV (55%) in rev-vdW-DF2, 0.28 eV (51%) in RPBE. These checks, and any counts of repeated searches, are from calculations in our DFT code, another code. On our DFT code's structures for 81 cases, VASP's barriers and energies differed from that code's by a mean 0.016 eV in r²SCAN+rVV10 (1.4% of their mean size), by 0.009 eV or less in HSE06-D3(BJ) and RPBE (under 1%), and by 0.031 eV in rev-vdW-DF2 (3%). In the 38 quickest of 64 cases that were repeated whole, r²SCAN+rVV10's values differed by a median 0.013 eV (1%). But three of those searches ended with another path or site, and had values up to fourfold, or 1.5 eV, apart. RPBE has no dispersion term, so can put a state that dispersion binds, as it does a large adsorbed molecule, far too high. The methods' agreement is therefore also counted without it. A value “on a cluster” is a hybrid's on the slab, corrected to the named method on a cluster that is cut from it, and so isn't independent of that hybrid's."}, {"for": ["amorphous InGaZnO₄ with 6.9 OH per nm²", "hydroxylated monoclinic HfO₂(-111), with 2.3 terminal OH and 2.3 bridging OH per nm²"], "about": "Plane-wave PAW DFT on slabs in VASP 6.6.1, with no zero-point terms. A learned potential proposed the structures, r²SCAN+rVV10 converged them, and any other method is a single point on those. This sort of step missed our check against measurements. Against 4 measured apparent activation energies, of silanes with silica's OH and of water with Al–CH₃, with zero-point terms added, r²SCAN+rVV10 was off by 0.27 eV on average (31% of their mean size), and too low in 2. On the same structures the error was 0.26 eV (30%) in HSE06-D3(BJ), 0.28 eV (33%) in rev-vdW-DF2, 0.48 eV (56%) in RPBE. Of 5 differences over 0.3 eV between those cases, r²SCAN+rVV10 had the right sign in 3, and was off by 0.45 eV (55%) on average. One reference was measured in supercritical CO₂, and one is our slope through two measured rates. No barrier of a metal precursor, or on a nitride, was checked. As a rough test of energies, one molecule's ligand exchanges in r²SCAN+rVV10 released this share of a whole cycle's measured heat, which includes the film's condensation: 72% for Al₂O₃. These checks, and any counts of repeated searches, are from calculations in our DFT code, another code. On our DFT code's structures for 81 cases, VASP's barriers and energies differed from that code's by a mean 0.016 eV in r²SCAN+rVV10 (1.4% of their mean size), by 0.009 eV or less in HSE06-D3(BJ) and RPBE (under 1%), and by 0.031 eV in rev-vdW-DF2 (3%). In the 38 quickest of 64 cases that were repeated whole, r²SCAN+rVV10's values differed by a median 0.013 eV (1%). But three of those searches ended with another path or site, and had values up to fourfold, or 1.5 eV, apart. RPBE has no dispersion term, so can put a state that dispersion binds, as it does a large adsorbed molecule, far too high. The methods' agreement is therefore also counted without it."}], "members": [{"member": "Si(100)-(2×1), with one H on each dimer atom", "r²SCAN+rVV10": -0.3, "CCSD(T) on a cluster": -0.4, "HSE06-D3(BJ)": -0.39, "rev-vdW-DF2": -0.34, "RPBE": -0.11, "ωB97M-V on a cluster": -0.38}, {"member": "amorphous InGaZnO₄ with 6.9 OH per nm²", "note": "It lies at whichever site of one amorphous patch its own search chose, so a difference from another member can be that of their sites.", "r²SCAN+rVV10": -1.19, "HSE06-D3(BJ)": -1.17, "rev-vdW-DF2": -1.11, "RPBE": -0.74}, {"member": "hydroxylated monoclinic HfO₂(-111), with 2.3 terminal OH and 2.3 bridging OH per nm²", "note": "In rev-vdW-DF2 and RPBE another of its products lies lower.", "r²SCAN+rVV10": -1.35, "HSE06-D3(BJ)": -1.42, "rev-vdW-DF2": -1.06, "RPBE": -0.36}], "agreement": {"margin": 0.03, "all methods but CCSD(T) on a cluster and RPBE and ωB97M-V on a cluster": {"on_each_member's_sign": {"agree": 3, "disagree": 0}, "on_each_pair's_order": {"agree": 2, "disagree": 1}}, "all methods": {"on_each_member's_sign": {"agree": 3, "disagree": 0}, "on_each_pair's_order": {"agree": 2, "disagree": 1}}, "HSE06-D3(BJ) against r²SCAN+rVV10": {"on_each_member's_sign": {"agree": 3, "disagree": 0}, "on_each_pair's_order": {"agree": 3, "disagree": 0}, "mean_difference": -0.0467, "mean_absolute_difference_as_percent_of_the_mean_size": 6.3, "mean_absolute_difference_in_changes_between_members_as_percent_of_their_mean_size": 10.5}, "rev-vdW-DF2 against r²SCAN+rVV10": {"on_each_member's_sign": {"agree": 3, "disagree": 0}, "on_each_pair's_order": {"agree": 2, "disagree": 1}, "mean_difference": 0.11, "mean_absolute_difference_as_percent_of_the_mean_size": 14.4, "mean_absolute_difference_in_changes_between_members_as_percent_of_their_mean_size": 31.4}, "RPBE against r²SCAN+rVV10": {"on_each_member's_sign": {"agree": 3, "disagree": 0}, "on_each_pair's_order": {"agree": 2, "disagree": 1}, "mean_difference": 0.543, "mean_absolute_difference_as_percent_of_the_mean_size": 57.4, "mean_absolute_difference_in_changes_between_members_as_percent_of_their_mean_size": 76.2}}}]}